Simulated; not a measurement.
{"formula": "SrCoGa6", "space_group": "P4/mmm", "property": "orbital make-up of the electronic states", "method": {"name": "r²SCAN, with Löwdin's projections of the states", "program": "our DFT code", "known_error": "In our tests on 61 crystals, our DFT code and VASP agreed within 0.05 eV on a centre and 1 point on a share nine times in ten, but another choice of orbitals often changes a share by 10 to 60% of itself, and typically moves a centre by 0.1 eV, or by 0.3 for an early metal's d and 0.7 for a metal's p."}, "notes": ["Our DFT code projects the states on free atoms' orbitals, made orthogonal by Löwdin's method, and our own script averages over energy, so counts and shares are approximate.", "A shell's centre is the mean energy of the middle 80% of its filled states, over all its element's atoms, and its marks are the means around their 10% and 90% points. Its count includes its share of the bonds, so a formally empty shell has one too.", "Energies are from the Fermi level, and states are counted down to −12 eV, or −17 for Ga 4s and Ga 4p. A shell may have gaps between its marks, so its centre is a mean and needn't be a level. Weight in a distant band can pull a mark far out, and the centre too.", "Densities of states are of both spins, and are converged to about 5%, except beside narrow peaks and in dips. Those at the Fermi level are averaged over about 0.1 eV, so beside a steep edge they take in its tail.", "The rest of the states lies in shells that aren't named, such as most elements' outer s, or in no orbital, as between the atoms. Most metals' empty p shells aren't projected on, so their neighbours' counts and shares take in part of that weight.", "The empty d shell of Sr is projected on for the shares, and not for the counts.", "The d shell of Sr is wide enough to take in part of the neighbours' states, so its weight at the Fermi level can be too high.", "The remaining notes are on the crystal's structure and ground state.", "r²SCAN puts the magnetic metals Cr, Fe and Co too low in energy beside many of their compounds, so one that has been made can seem unstable, most of all where that element is among its competing phases."], "structure": {"cell": {"a": 4.215, "c": 8.201}, "sites": [["Sr", "1a", 0, 0, 0], ["Co", "1b", 0, 0, 0.5], ["Ga", "2h", 0.5, 0.5, 0.1514], ["Ga", "4i", 0, 0.5, 0.3422]], "relaxed_in": "r²SCAN", "starting_structure": "a calculated one from the Alexandria database"}, "values": {"filled_shells": {"Co 3d": {"electrons_per_atom": 8.0, "centre_eV": -1.22, "lower_mark_eV": -2.8, "upper_mark_eV": -0.4}, "Ga 4s": {"electrons_per_atom": 1.1, "centre_eV": -6.55, "lower_mark_eV": -9.9, "upper_mark_eV": -2.3}, "Ga 4p": {"electrons_per_atom": 2.2, "centre_eV": -3.44, "lower_mark_eV": -8.3, "upper_mark_eV": -0.6}}, "states_at_the_fermi_level_per_eV_per_atom": 0.39, "mean_states_per_eV_per_atom_in_ranges_from_the_fermi_level": {"−1.5 to 0 eV": 0.76, "−0.3 to 0 eV": 0.45, "0 to 0.3 eV": 0.35, "0 to 1.5 eV": 0.27}, "shares_at_the_fermi_level_percent": {"Ga 4p": 51, "Co 3d": 30, "Sr 4d": 10, "Ga 4s": 6, "the rest": 3}, "states_at_the_fermi_level_per_eV_per_atom_of_its_element": {"Sr 4d": 0.31, "Co 3d": 0.94, "Ga 4s": 0.03, "Ga 4p": 0.26}}, "ground_state": {"method": "r²SCAN", "program": "our DFT code", "energy_above_hull_meV_per_atom": 60, "magnetic_order": "none"}, "notes_on_the_results": {"notes": ["Within 1.5 eV of the Fermi level the density of states, per eV and atom and averaged over about 0.1 eV, is highest (1.40) at −0.95 eV. It stays above half of that from −1.18 to −0.48 eV. Within 1.5 eV of the Fermi level it is lowest (0.18) at +1.25 eV."]}, "run_times": {"this_property": ["Our DFT code, r²SCAN single point with density of states, 2 runs (8 atoms, 405 k-points, 2,048-point k-mesh for the density of states): 13 to 15 s each on 16 vCPUs (AMD EPYC).", "Of these, the runs added for the analysis of the shells (methods run: r²SCAN) used 3.5 vCPU-minutes.", "Of these, the runs added for the analysis of the Fermi level (methods run: r²SCAN) used 4.0 vCPU-minutes.", "A calculation may also rest on runs that weren't added for it."]}}